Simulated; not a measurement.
{"formula": "LaYZn2In2", "space_group": "P-3m1", "property": "optical response and colour of a metal", "method": {"name": "r²SCAN", "program": "dft", "known_error": "In our tests on 21 metals, its reflectance near 633 nm missed the measured one by 4 percentage points in the median, but by 19 to 28 in copper, TiN and AuAl₂, and in an earlier test by 38 in VN."}, "notes": ["The spectrum is that of independent particles, without local fields or spin–orbit coupling. The free electrons' damping isn't calculated, but taken as 0.1 eV. The transitions between bands are smeared by 0.1 eV, and their lifetimes, which would smooth peaks and dips, are left out.", "A reflectance is a flat surface's at normal incidence, and the colour is that of its mirror reflection in daylight. They and ε are means over polarisations. The film is free-standing and has that mean ε, and the sunlight is AM1.5G. The sphere is far smaller than the wavelength, and a value for a range is a mean over photon energy. The dip is the lowest clear local minimum from 390 to 750 nm, and its place is only rough.", "r²SCAN misplaces the f levels of La, so the transitions from or to them are unreliable.", "The lowest plasmon is taken as the first energy at which ε₁ rises through zero with an ε₂ under 2, or under 5 if that zero is sharp. The strongest peak of energy loss can lie far higher. Over 8 eV ε₁ often grazes zero, so the plasmon can be many eV wide, and another zero could have counted. Its energy hasn't been tested against measurement."], "structure": {"cell": {"a": 4.667, "c": 7.73}, "sites": [["La", "1a", 0, 0, 0], ["Y", "1b", 0, 0, 0.5], ["Zn", "2d", "1/3", "2/3", 0.2909], ["In", "2d", "1/3", "2/3", 0.7313]], "relaxed_in": "r²SCAN", "starting_structure": "a calculated one from the Alexandria database"}, "values": {"unscreened_plasma_energy_of_free_electrons_eV": 3.44, "least_unscreened_plasma_energy_over_polarisations_eV": 2.26, "polarisation_of_plasmon_and_onset": "across c", "lowest_plasmon_eV": 12.1, "interband_onset_eV": null, "reflectance_percent": {"450 nm": 41, "550 nm": 49, "633 nm": 52, "650 nm": 51}, "permittivity_at_633_nm": {"ε1": 0.44, "ε2": 18}, "dip_in_reflectance": {"wavelength_nm": 460, "reflectance_percent": 41}, "interband_ε2": {"0.5 eV": 44, "0.75 eV": 20, "1 eV": 26, "1.25 eV": 29, "1.5 eV": 21, "2 eV": 17, "3 eV": 14, "5 eV": 9.8}, "colour_CIELAB": {"L*": 75, "a*": 1, "b*": 7, "C*": 7}, "sunlight_absorbed_by_an_opaque_piece_percent": 46, "daylight_through_a_10_nm_film_percent": 30, "width_of_hyperbolic_range_eV": 0.0, "absorption_of_a_small_sphere_in_water_um2_per_um3": {"400 to 700 nm": 17, "700 to 1350 nm": 6.1}, "mean_interband_ε2_from_800_to_2500_nm": 27}, "ground_state": {"method": "r²SCAN", "program": "dft", "energy_above_hull_meV_per_atom": 27, "magnetic_order": "none"}, "notes_on_the_results": {"notes": ["The free electrons' plasma energy is 3.44 eV (3.9 across c and 2.3 along c). The plasmon is given for light polarised across c, where the crystal conducts best. That polarisation's ε₁ first rises through zero at 0.86 eV, but with an ε₂ of 15 that is too damped to count as a plasmon. The lowest zero that is sharp, or has little loss, is the plasmon at 12.10 eV.", "Up to 8 eV, the mean ε₂ of the transitions between bands has a local peak of 30 at 1.2 eV. For light polarised across c, the ε₂ of the transitions between bands is already over 1 at 0.3 eV, the lowest energy that is looked at, so no onset is given. A clear window, in which it stays under 1 just above the plasmon, is looked for only where the plasmon lies under 5 eV.", "At 633 nm, by axis, ε is 2.4 + 17i across c and −3.5 + 18i along c. Depending on the polarisation, it reflects 49% across c and 56% along c, a contrast of 7 points.", "The absorption of a small sphere of it in water has no strong, clear peak between 0.5 and 5 eV, but rises to 57 μm² per μm³ by 5 eV. The sphere's plasmon needs ε₁ near −3.5 and a small ε₂.", "From 1.57 eV to 2.70 eV, ε₁ is negative for one polarisation and positive for another, and that is the widest of several such stretches. But to count as hyperbolic it has to be larger in size than ε₂ in both, and no such range is 0.05 eV wide. Within that stretch it comes nearest at 1.78 eV, where ε is 3.6 + 16i across c and −4.7 + 20i along c."]}, "run_times": {"this_property": ["r²SCAN single point with independent-particle optics (6 atoms, 450 k-points, 96 bands, k·p interpolation between the k-points): 61 s on 4 vCPUs (AMD EPYC)."]}}